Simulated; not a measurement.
{"formula": "Gd2Re3B6", "space_group": "C2/c", "property": "surface energy and work function", "of": {"face": "(1 1 -1)", "termination": "B, with Gd at 0.45 Å beneath it as cut"}, "method": {"name": "r²SCAN on a slab", "program": "dft", "known_error": "In our r²SCAN tests on four faces of Fe and Ni, work functions were 0.25 to 1.0 eV too low, and Fe's mean surface energy matched measurement; other magnets' are untested."}, "notes": ["The slab was started in the crystal's magnetic order, and no other was tried at the face.", "The surface stress is rough: in our test on one face of a metal, it went from 0.8 to 1.9 N/m with the mesh and the thickness.", "The moments are sizes, for each element's outermost atoms, however deep those lie. Each is within a sphere whose radius is about 0.4 of its atom's shortest bond, so a change in that bond at the face changes the value by that alone.", "The cut parts a slightly buckled plane of atoms, and a face that ends in the whole plane can have very different values.", "The cut breaks 17.2 Gd–B (2.70 to 3.19 Å), 13.8 Gd–Re (3.06 to 3.35 Å), 13.8 Re–B (2.11 to 2.35 Å), 6.9 Gd–Gd (3.11 to 3.82 Å), 5.2 Re–Re (2.71 to 2.98 Å) and 1.7 B–B (1.79 Å) bonds per nm², for the two new faces together.", "The slab is bare and stoichiometric. A learned potential (PET-OMat, with Tb for Gd) chose its cut and starting positions, from which r²SCAN relaxed it. A reconstruction may have been missed, and no other thickness was tried.", "The values leave out spin–orbit coupling.", "The remaining notes are on the crystal's structure and ground state.", "r²SCAN can choose the wrong magnetic order in a metal."], "caution": "The crystal's structure or ground state is in some doubt; see the notes after the results.", "structure": {"cell": {"a": 6.779, "b": 10.438, "c": 7.507, "beta": 91.06}, "sites": [["Gd", "8f", 0.229, 0.1728, 0.1761], ["Re", "4e", 0, 0.9131, 0.25], ["Re", "8f", 0.1014, 0.4086, 0.4114], ["B", "8f", 0.1039, 0.0462, 0.4655], ["B", "8f", 0.1271, 0.2138, 0.5207], ["B", "8f", 0.1995, 0.4517, 0.1307]], "relaxed_in": "r²SCAN", "starting_structure": "a calculated one from the Open Quantum Materials Database", "slab": {"atoms": 66, "thickness_A": 13.7, "surface_cell": {"a": 6.22, "b": 9.7, "gamma": 105.6}}}, "values": {"surface_energy_J_per_m2": 2.07, "work_function_eV": 3.76, "tensile_surface_stress_averaged_over_directions_N_per_m": 2.8, "outer_atoms_move_out_from_slab_middle_A": {"B": -0.2}, "moment_within_spheres_of_topmost_atoms_μB": {"Gd": 7.02}, "their_moment_within_spheres_in_the_crystal_μB": {"Gd": 6.98}}, "ground_state": {"method": "r²SCAN", "program": "dft", "energy_above_hull_meV_per_atom": 0, "magnetic_order": "ferromagnetic", "kind_of_order_is_decided_in_this_method": false}, "notes_on_the_results": {"notes": ["The remaining notes are on the crystal's structure and ground state.", "The magnetic order is undecided, since the lowest states are too close to rank with confidence."]}, "run_times": {"this_property": ["The learned potential PET-OMat, first guess at the structure, which DFT may not use (22 atoms): 8 s on 4 vCPUs (Intel Xeon).", "The learned potential PET-OMat, screening and relaxations of candidate slabs, 4 runs: from 72 s (at most 155 atoms, 2 faces) to 3.4 min (at most 96 atoms, 13 faces) on 16 vCPUs, summing to 8.0 min.", "r²SCAN relaxation in a fixed cell, 5 runs (spin-polarised, cell with vacuum): from 4.3 min (44 atoms, 30 k-points, 7 steps) to 12 min (88 atoms, 24 k-points, 6 steps) on 16 vCPUs, summing to 37 min.", "r²SCAN single point, 10 runs (spin-polarised): from 84 s (44 atoms, 72 k-points, cell with vacuum) to 15 min (88 atoms, 45 k-points, cell with vacuum) on 16 vCPUs, summing to 70 min.", "Together these used 31 vCPU-hours.", "These runs were for 5 cuts of its faces together."]}}